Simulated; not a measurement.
{"formula": "Fe5Ge2", "space_group": "C2/m", "property": "relaxed structure and formation energy", "method": {"name": "r²SCAN", "program": "dft", "known_error": "On magnetic metals in our tests, it missed measured formation enthalpies by 0.08 eV per atom and volumes by 2% on average. Its competing phases and elements may have used any of our builds. Put on one zero, their energies agreed within 0.13 meV per atom in nine of ten, but about one magnetic run in fifty ended in another state."}, "notes": ["A learned potential took the relaxation's first steps, and DFT finished it. No distortion of lower symmetry was looked for, except any that an order of spins or orbitals brings, so the crystal may be unstable against one.", "The hull is built from a list of measured and predicted phases of these elements, in the same method. Most of those were relaxed by a learned potential and then loosely by DFT, which in a few left the potential's cell as it was.", "In our tests the cohesive energies of 22 transition metals missed by 0.4 eV per atom on average, and a compound carries its elements' errors in proportion.", "The states at the Fermi level are averaged over about 0.1 eV.", "A label such as Fe1 counts that element's sites, in the structure's order.", "The formation energy is relative to ferromagnetic bcc Fe and diamond Ge.", "r²SCAN puts the magnetic metals Cr, Fe and Co too low in energy beside many of their compounds, so one that has been made can seem unstable, most of all where that element is among its competing phases. In our tests, the formation energies of CoSb, Co₂P, Zr₂Co, HfCo₂, FeGe, FeSi and Cr₃Si lay about 0.1 to 0.2 eV per atom above measured ones, but those of Pt's alloys with Cr or Fe (CrPt₃, FePt, FePt₃ and Fe₃Pt) lay about as far below.", "r²SCAN can give a metal moments that are too large, or that the real one lacks, and can choose the wrong order."], "structure": {"cell": {"a": 8.441, "b": 3.205, "c": 6.479, "beta": 93.85}, "sites": [["Fe", "2a", 0, 0, 0], ["Fe", "4i", 0.1408, 0, 0.428], ["Fe", "4i", 0.2955, 0, 0.86], ["Ge", "4i", 0.4175, 0, 0.2769]], "relaxed_in": "r²SCAN", "before_relaxation": {"source": "a calculated one from the Alexandria database", "space_group": "C2/m", "cell": {"a": 8.459, "b": 3.204, "c": 6.38, "beta": 95.61}, "sites": [["Fe", "2a", 0, 0, 0], ["Fe", "4i", 0.1399, 0, 0.4278], ["Fe", "4i", 0.2936, 0, 0.858], ["Ge", "4i", 0.4189, 0, 0.276]]}}, "values": {"formation_energy_eV_per_atom": -0.013, "energy_above_hull_meV_per_atom": 59, "cohesive_energy_eV_per_atom": 4.45, "band_gap_eV": 0.0, "states_at_fermi_level_per_eV_per_atom": 0.52, "unenhanced_sommerfeld_coefficient_mJ_per_K2_per_mol_of_atoms": 1.22, "density_g_per_cm3": 8.06, "volume_Å3_per_atom": 12.49, "magnetic_order": "ferromagnetic", "kind_of_order_is_decided_in_this_method": true, "net_moment_μB_per_formula_unit": 13.09, "dimensions_of_bonding": 3, "is_polar": false, "nearest_neighbours_Å": {"Fe–Fe": 2.48, "Fe–Ge": 2.52}, "neighbours": {"Fe1": "8 Fe (4 at 2.48, 2 at 2.71 and 2 at 2.94 Å) and 4 Ge at 2.54 Å", "Fe2": "7 Fe (5 at 2.54 to 2.61 and 2 at 2.94 to 3.01 Å) and 5 Ge (2 at 2.57, 1 at 2.59 and 2 at 2.61 Å)", "Fe3": "8 Fe at 2.48 to 3.01 Å and 4 Ge (2 at 2.52, 1 at 2.64 and 1 at 2.83 Å)", "Ge": "11 Fe at 2.52 to 2.83 Å"}, "shortest_distances_of_other_pairs_Å": {"Ge–Ge": 3.12}, "lowest_mixture_of_other_formulas": [{"formula": "Fe3Ge", "space_group": "Pm-3m", "share_of_atoms": 0.952, "formation_energy_eV_per_atom": -0.075, "structure_is_from": "the Materials Project"}, {"formula": "Ge", "share_of_atoms": 0.048}], "energy_above_that_mixture_meV_per_atom": 59}, "notes_on_the_results": {"notes": ["Another structure of this formula, one built by analogy with a form of Ni₅Ge₂, in space group P6_3cm, lies 17 meV per atom above the crystal."]}, "run_times": {"relaxation_and_ground_state": ["The learned potential PET-OMat, first guess at the structure, which DFT may not use (7 atoms): 10 s on 4 vCPUs (AMD EPYC).", "r²SCAN single point, 2 runs (7 atoms): 11 s (540 k-points, light settings) and 12 s (108 k-points, spin-polarised) on 4 vCPUs (AMD EPYC).", "r²SCAN single point, 33 runs (spin-polarised): from 7 s (7 atoms, 540 k-points, light settings) to 61 s (28 atoms, 252 k-points) on 16 vCPUs (AMD EPYC), summing to 8.8 min.", "r²SCAN relaxation, 6 runs (spin-polarised): from 19 s (7 atoms, 450 k-points, 6 steps) to 1.7 min (28 atoms, 120 k-points, 14 steps) on 16 vCPUs (AMD EPYC), summing to 4.8 min.", "r²SCAN single point with band energies, 2 runs (7 atoms, 1,024 k-points, bands at 336 k-points, spin-polarised): 17 to 25 s each on 16 vCPUs (AMD EPYC).", "Together these used 3.9 vCPU-hours."]}}